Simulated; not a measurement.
{"step": "CHCHCHCHCC* → CCHCHCHCC* + H*", "face": "Mo(111)", "about": "Part of a network of reactions for the thermal atomic layer deposition of Mo on itself. The slab was cut from the crystal at rev-vdW-DF2's lattice (a = 3.149 Å), and is 9.7 Å thick, with its lowest 50% of atoms held. In rev-vdW-DF2 its surface energy is 8% above that of the lowest face that was tried, (110). In rev-vdW-DF2's tests of this slab with Cl, CO and an adatom, a finer k-mesh than the energies' moved an energy of adsorption by up to 0.03 eV (1.5%), a wider cell (where the site was the same) by 0.010 eV (0.6%), and more held layers by 0.06 eV (3.7%), where the percentages are of those energies' mean size.", "method": "Plane-wave PAW DFT in our DFT code. rev-vdW-DF2 made the structures and vibrations, from starts that learned potentials proposed, and r²SCAN+rVV10, optB88-vdW and RPBE are single points on those structures. optB88-vdW is close kin to rev-vdW-DF2, so their agreement shows little, and RPBE has no dispersion, so it binds large fragments too weakly. A star marks what is adsorbed. Each fragment is alone in its cell on a clean face, where a film that grows is crowded and rough. Energies are electronic, with no zero-point energy unless they say so. The slab is Mo84, with its lowest 42 atoms held, in a cell of 1.20 nm² by 27.5 Å, with a dipole correction. Its k-mesh is 2×2 shifted for structures and 3×3 shifted for energies, which are extrapolated from a Gaussian smearing of 0.2 eV. Each energy had a search for lower electronic states. rev-vdW-DF2's also tested for a magnet, and the other methods have spin only where it found one. Wavenumbers are with the slab held still, so by the reduced mass the stretch of a bond to one of its atoms is too low, by up to about half where that atom is much the lighter. Reactants and products are each at their lowest found, and apart, from runs that aren't among those timed here. Atoms count as bonded within 1.22 times the sum of their covalent radii plus 0.1 Å, and hollows of different stacking aren't told apart.", "search": "The learned potential PET-MAD began 18 scans and 40 guesses with the bonds half made, and refined the lowest, which it also tried at 24 other places. Another learned potential climbed from 32 copies of the lowest tops. DFT tried 2 of the lowest paths, and a lower one may exist. Moves between sites and conformers are taken to be faster than the step. One calculator jumped between all these structures, which is the likely cause of any warning on its trajectory's energy.", "known_errors": ["Against 15 barriers of small molecules on Ru, Rh, Ir and NiAl, derived from measurements (three are those of functionals that match molecular beams, one of them RPBE), the mean absolute error was 0.41 eV (46% of the mean size) in rev-vdW-DF2, 0.50 (55%) in r²SCAN+rVV10, 0.35 (39%) in optB88-vdW and 0.16 (18%) in RPBE. On average rev-vdW-DF2 put the 7 from the gas 0.56 eV (77%) too low, the 5 splittings on the surface 0.29 eV (31%) too low and the 3 recombinations 0.28 eV (22%) too high. In rev-vdW-DF2, 29 differences between them of over 0.2 eV (0.87 on average) were 58% off, and 86% had the right sign. So rev-vdW-DF2 missed our pass mark (0.2 eV and 25%, with differences under 50% off and 85% right in sign). RPBE met it. Trends between faces are barely tested. No measured case had a halogen, a precursor or a large ligand, or was on Mo or a silicide.", "A random 162 steps were searched again on PET-MAD alone, about three times as hard and from another seed. In rev-vdW-DF2 its top was over 0.1 eV lower (about 14% of a typical barrier) in 24, and that much higher in 11. Only 10 of the lower ones were converged saddles that lead to the products, and those were at most 0.5 eV lower.", "As a test of the program alone, VASP made r²SCAN+rVV10 single points on the same structures for 1099 steps of smaller fragments without spin. Its barriers differed from our DFT code's by a mean 0.004 eV (0.6% of their mean size), and by at most 0.03."], "outcome": "The top is a saddle that was converged on DFT's forces, with a negative curvature along its mode. DFT relaxations from its two sides gave the structures before and after it. Those could stop at 0.05 eV/Å, so either may be a shelf and no true minimum.", "top_above_the_reactants_eV": {"rev-vdW-DF2": 0.14, "r²SCAN+rVV10": 0.19, "optB88-vdW": 0.28, "RPBE": 0.3, "range": "0.16 eV, 70% of their mean size (0.14 eV without RPBE)"}, "reaction_energy_eV": {"rev-vdW-DF2": -0.65, "r²SCAN+rVV10": -0.65, "optB88-vdW": -0.57, "RPBE": -0.52, "range": "0.13 eV, 22% of their mean size (0.08 eV without RPBE)", "signs": "agree"}, "rates": {"about": "By transition-state theory, at kT/h over the highest in free energy of the top and the two sides, with no tunnelling, diffusion or count of equivalent paths. Where two fragments meet, a constant is per site, and is to be multiplied by both coverages. The adsorbate's atoms vibrate harmonically on a rigid slab, with imaginary modes and those under 50 cm⁻¹ raised to that, which understates the entropy of what is loosely bound.", "°C": [200, 300, 400], "forward": {"rev-vdW-DF2_zero_point_change_to_the_top_eV": -0.13, "rev-vdW-DF2_prefactor_over_the_top_at_300_°C_per_s": "3.6e+12", "log10_rate_constant_per_s": {"rev-vdW-DF2": [12.5, 12.5, 12.6], "r²SCAN+rVV10": [11.9, 12.1, 12.2], "optB88-vdW": [10.9, 11.2, 11.4], "RPBE": [10.7, 11.1, 11.3], "range": [1.8, 1.4, 1.3], "range_without_RPBE": [1.6, 1.3, 1.2]}}, "backward": {"rev-vdW-DF2_zero_point_change_to_the_top_eV": -0.04, "rev-vdW-DF2_prefactor_over_the_top_at_300_°C_per_s": "7.4e+12", "log10_rate_constant_per_s": {"rev-vdW-DF2": [4.9, 6.4, 7.4], "r²SCAN+rVV10": [4.4, 5.9, 7.0], "optB88-vdW": [4.2, 5.8, 6.9], "RPBE": [4.5, 6.0, 7.1], "range": [0.7, 0.6, 0.5], "range_without_RPBE": [0.7, 0.6, 0.5]}}}, "in_rev-vdW-DF2": {"apart": {"CHCHCHCHCC*": "C to 4 Mo; C to 3 Mo; C to 1 Mo (×2); C to 2 Mo (×2)", "CCHCHCHCC*": "C to 4 Mo (×3); C to 1 Mo (×3)", "H*": "H to 2 Mo"}, "along_the_path": {"before": {"eV_against_the_top_on_the_structures_mesh": -0.1, "parting_C9–H10_Å": 1.18, "bonded": "C to 4 Mo (×2); C to 1 Mo (×3); C to 3 Mo; H to 1 Mo"}, "top": {"eV_against_the_top_on_the_structures_mesh": 0.0, "parting_C9–H10_Å": 1.45, "bonded": "C to 4 Mo (×3); C to 1 Mo (×3); H to 2 Mo"}, "after": {"eV_against_the_top_on_the_structures_mesh": -0.8, "parting_C9–H10_Å": 3.1, "bonded": "C to 4 Mo (×3); C to 1 Mo (×3); H to 2 Mo"}}, "at_the_top": {"bonds_to_the_slab_Å": {"C1–Mo(s)": [2.11, 2.21, 2.22, 2.23], "C2–Mo(s)": [2.29, 2.31, 2.45, 2.58], "C3–Mo(s)": [2.37], "C5–Mo(s)": [2.36], "C7–Mo(s)": [2.33], "C9–Mo(s)": [2.08, 2.29, 2.31, 2.31], "H10–Mo(s)": [1.99, 2.1]}, "own_bonds_Å": {"C1–C2": 1.45, "C2–C3": 1.45, "C3–C5": 1.42, "C5–C7": 1.42, "C7–C9": 1.44}, "bader_charge_e": -2.64, "bader_charges_e": {"C1": -0.93, "C2": -0.48, "C3": -0.14, "C5": -0.11, "C7": -0.13, "C9": -0.79}, "work_function_eV": {"clean": 4.27, "with_it": 4.07}, "d_band_centre_of_the_bonded_atoms_when_clean_eV": -0.17, "largest_move_of_a_slab_atom_Å": 0.18, "wavenumbers_cm-1": "783i 197 213 259 304 335 338 394 430 444 502 508 581 653 754 789 803 893 932 1025 1123 1165 1188 1212 1333 1392 1431 3006 3022 3069", "structure_Å": "C1 0.00 0.00 0.46; C2 1.07 -0.90 0.83; C3 1.96 -0.50 1.90; H4 1.68 0.42 2.43; C5 3.10 -1.17 2.41; H6 3.59 -0.70 3.27; C7 3.77 -2.27 1.82; H8 4.69 -2.62 2.31; C9 3.30 -2.90 0.63; H10 4.36 -3.86 0.40; Mo(s) 1.02 -0.12 -1.50; Mo(s) -1.72 0.35 -0.71; Mo(s) 0.12 2.18 0.04; Mo(s) -0.76 -2.04 0.06; Mo(s) 1.67 -2.59 -0.63; Mo(s) 3.55 -0.66 0.15; Mo(s) 4.34 -3.05 -1.42; Mo(s) 2.65 -5.02 0.04"}}, "run_times": ["a search for a fragment's poses with the learned potential PET-MAD (94 atoms): 887 s on 16 vCPUs (Intel Xeon).", "a search for a step's saddles with the learned potential PET-MAD (94 atoms): 692 s on 16 vCPUs (Intel Xeon).", "rev-vdW-DF2 search for a saddle and its ends in our DFT code, with the learned potential PET-MAD choosing the steps (94 atoms): 906 s on 16 vCPUs (AMD EPYC).", "rev-vdW-DF2 relaxation of a slab in our DFT code (84 atoms): 71 s on 16 vCPUs (Intel Xeon).", "rev-vdW-DF2 single point on a slab in our DFT code, with a search for lower electronic states, 3 runs (84 to 94 atoms): 73 to 952 s each on 16 vCPUs (AMD EPYC, Intel Xeon).", "r²SCAN+rVV10 single point on a slab in our DFT code, with a search for lower electronic states, 2 runs (84 to 94 atoms): 220 to 240 s each on 16 vCPUs (AMD EPYC).", "optB88-vdW single point on a slab in our DFT code, with a search for lower electronic states, 2 runs (84 to 94 atoms): 70 to 95 s each on 16 vCPUs (AMD EPYC).", "RPBE single point on a slab in our DFT code, with a search for lower electronic states, 2 runs (84 to 94 atoms): 67 to 80 s each on 16 vCPUs (AMD EPYC).", "searches for saddles and their ends with a learned potential, and not DFT (94 atoms): 7 s on one shared H100.", "rev-vdW-DF2 force constants of an adsorbate by finite differences in our DFT code, 2 runs (94 atoms): 647 to 842 s each on 16 vCPUs (AMD EPYC)."]}